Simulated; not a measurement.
{"formula": "Sc3Zr3IrTe2", "space_group": "P-62m", "property": "Mössbauer parameters", "of": {"nucleus": "193Ir"}, "method": {"name": "r²SCAN", "program": "dft", "known_error": "These runs use's own PAW data, which differ from the ground state's."}, "notes": ["Spin–orbit coupling is left out, which can move the gradients at and beside Ir and Te. In our tests it moved some heavy elements' by next to nothing, and Bi's in Bi₂Se₃ by over half."], "structure": {"cell": {"a": 7.872, "c": 3.707}, "sites": [["Sc", "3f", 0.3984, 0, 0], ["Zr", "3g", 0.7537, 0, 0.5], ["Ir", "1a", 0, 0, 0], ["Te", "2d", "1/3", "2/3", 0.5]], "relaxed_in": "r²SCAN", "starting_structure": "a calculated one from the Open Quantum Materials Database"}, "values": {"sites": {"Ir": {"isomer_shift_mm_per_s": 2.72, "quadrupole_splitting_mm_per_s": 5.88, "Vzz_1e21_V_per_m2": 38.1, "asymmetry": 0, "Vzz_axis": "along c"}}}, "ground_state": {"method": "r²SCAN", "program": "dft", "energy_above_hull_meV_per_atom": 21, "magnetic_order": "none"}, "notes_on_the_results": {"notes": ["The parameters are for atoms at rest. Velocities are for the γ ray of 73 keV. The splitting has the sign of eQVzz, for the ground level's tabulated quadrupole moment Q of +751 mb (Stone, IAEA, INDC(NDS)-0833, 2021).", "By Löwdin's projections in the DFT code, Ir's d orbitals hold 7.92 electrons, and dxy + dx²−y² − (dxz + dyz)/2 − dz² is +0.09, with z along the axis of Vzz. These counts move charge from anions to cations, so they compare only between sites with like neighbours, and to about 0.03 electron. A positive imbalance makes Vzz more positive, but uneven p orbitals, which aren't counted, often outweigh it.", "The isomer shift is against Ir metal, from the density at the nucleus by a straight line that is fitted to the measured shifts of 7 sites. So few sites make the known error itself unsure, and five of them are complex ions, which we calculated in salts of our own choice."]}, "run_times": {"this_property": ["r²SCAN single point with electric field gradients (9 atoms, 2,662 k-points): 4.0 min on 4 vCPUs (Intel Xeon).", "r²SCAN single point with electric field gradients on a coarser k-mesh as a check (9 atoms, 1,088 k-points): 44 s on 4 vCPUs (Intel Xeon).", "r²SCAN single point (9 atoms, 637 k-points): 28 s on 4 vCPUs (AMD EPYC).", "Together these used 21 vCPU-minutes."]}}